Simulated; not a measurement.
{"formula": "PdTe", "space_group": "Fm-3m", "property": "band gap", "method": {"name": "HSE06, without phonons or spin–orbit coupling", "program": "dft", "known_error": "In our tests HSE06 closed several narrow gaps, of up to 0.3 eV, and an optical one of 0.75 eV. A zero can also be false where the real crystal has a lower symmetry."}, "notes": ["The calculation keeps the crystal's symmetry, so it could miss a gap that needs orbitals or charges to order, or atoms to pair."], "values": {"band_gap_eV": 0.0, "band_gap_with_spin_orbit_eV": null}, "measured": ["Measured on PdTe (P63/mmc): band gap 0 eV (a metal, no gap)."], "structure": {"cell": {"a": 5.569}, "sites": [["Pd", "4a", 0, 0, 0], ["Te", "4b", 0.5, 0.5, 0.5]], "relaxed_in": "r²SCAN", "starting_structure": "a calculated one from the Open Quantum Materials Database"}, "ground_state": {"method": "r²SCAN", "program": "dft", "energy_above_hull_meV_per_atom": 87, "band_gap_eV": 0.0, "band_gap_with_spin_orbit_eV": 0.0, "magnetic_order": "none"}, "notes_on_the_results": {"notes": ["HSE06 with spin–orbit coupling wasn't run, since so plain a metal would have no gap with it either.", "The remaining notes are on the crystal's structure and ground state.", "Another structure of this formula, a measured one (COD 1538227) in space group P6_3/mmc, lies 64 meV per atom below the crystal."]}, "run_times": {"this_property": ["HSE06 single point with band energies (2 atoms, 7×7×7 k-mesh, bands at 5 k-points): 7 s on 16 vCPUs (Intel Xeon).", "HSE06 single point (2 atoms, 7×7×7 k-mesh): 8 s on 16 vCPUs (Intel Xeon).", "Together these used 4.0 vCPU-minutes."]}}